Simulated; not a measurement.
{"formula": "Mg2TiIr5B2", "space_group": "P4/mbm", "property": "surface energy and work function", "of": {"face": "(1 1 0)", "termination": "half a plane of Ti, with MgIr2 at 0.97 Å beneath it as cut"}, "method": {"name": "r²SCAN on a slab", "program": "dft", "known_error": "In our r²SCAN tests, work functions were 0.2 eV too low on average and up to 0.7 (37 faces of 16 crystals), and five elements' mean surface energies within 21% of measurement; compounds' are untested."}, "notes": ["The surface stress is rough: in our test on one face of a metal, it went from 0.8 to 1.9 N/m with the mesh and the thickness.", "The cut leaves half of one plane on each side, and a face that ends in a whole plane can have very different values.", "The slab is bare and stoichiometric. A learned potential (PET-OMat) chose its cut and starting positions, from which r²SCAN relaxed it. A reconstruction may have been missed, and no other thickness was tried.", "The values leave out spin–orbit coupling."], "caution": "Some of these results are doubtful; see the notes after them.", "values": {"surface_energy_J_per_m2": 2.43, "work_function_eV": 3.24, "tensile_surface_stress_averaged_over_directions_N_per_m": 3.9, "outer_atoms_move_out_from_slab_middle_A": {"Ti": -0.14}}, "structure": {"cell": {"a": 9.458, "c": 2.947}, "sites": [["Mg", "4g", 0.1771, 0.6771, 0], ["Ti", "2a", 0, 0, 0], ["Ir", "2c", 0, 0.5, 0.5], ["Ir", "8j", 0.071, 0.2164, 0.5], ["B", "4g", 0.3763, 0.8763, 0]], "relaxed_in": "r²SCAN", "starting_structure": "a calculated one from the Materials Project", "slab": {"atoms": 80, "thickness_A": 13.4, "surface_cell": {"a": 5.89, "b": 13.38, "gamma": 90.0}}}, "ground_state": {"method": "r²SCAN", "program": "dft", "energy_above_hull_meV_per_atom": 8, "magnetic_order": "none"}, "notes_on_the_results": {"notes": ["Relaxing moves B atoms by up to 1.1 Å, so the values are of a face that has rearranged, and may no longer end as it was cut.", "The cut breaks 20.3 Mg–Ir (2.83 Å), 20.3 Ti–Ir (2.61 Å), 10.1 Ir–Ir (3.05 Å), 5.1 Mg–B (2.66 Å) and 5.1 Ti–Ti (2.95 Å) bonds per nm², for the two new faces together.", "Another cut of this face gives 2.53 J/m², as the mean of its two sides."]}, "run_times": {"this_property": ["The learned potential PET-OMat, first guess at the structure, which DFT may not use (20 atoms): 10 s on 4 vCPUs (AMD EPYC).", "The learned potential PET-OMat, screening and relaxations of candidate slabs, 3 runs (at most 112 atoms): from 45 s (1 face) to 1.9 min (9 faces) on 16 vCPUs, summing to 4.1 min.", "r²SCAN relaxation in a fixed cell, 5 runs (cell with vacuum): from 43 s (40 atoms, 39 k-points, 6 steps) to 3.6 min (60 atoms, 26 k-points, 8 steps) on 16 vCPUs (AMD EPYC), summing to 9.9 min.", "r²SCAN single point, 9 runs: from 27 s (20 atoms, 950 k-points) to 5.1 min (80 atoms, 50 k-points, cell with vacuum) on 16 vCPUs, summing to 15 min.", "Together these used 7.7 vCPU-hours.", "These runs were for 5 cuts of its faces together."]}}